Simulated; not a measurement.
{"formula": "Ca5Zn3", "space_group": "I4/mcm", "property": "surface energy and work function", "of": {"face": "(0 0 1)", "termination": "half a plane of Zn, with 2 Ca at 1.60 Å beneath it as cut"}, "method": {"name": "r²SCAN on a slab", "program": "dft", "known_error": "In our r²SCAN tests on four faces of Fe and Ni, work functions were 0.25 to 1.0 eV too low, and Fe's mean surface energy matched measurement; other magnets' are untested."}, "notes": ["The slab was started in the crystal's magnetic order, and no other was tried at the face.", "The surface stress is rough: in our test on one face of a metal, it went from 0.8 to 1.9 N/m with the mesh and the thickness.", "The cut leaves half of one plane on each side, and a face that ends in a whole plane can have very different values.", "The cut breaks 19.8 Ca–Ca (3.61 to 4.18 Å) and 13.2 Ca–Zn (3.29 Å) bonds per nm², for the two new faces together.", "The slab is bare and stoichiometric. A learned potential (PET-OMat) chose its cut and starting positions, from which r²SCAN relaxed it. A reconstruction may have been missed, and no other thickness was tried."], "caution": "The crystal's structure or ground state is in some doubt; see the notes after the results.", "structure": {"cell": {"a": 7.784, "c": 15.521}, "sites": [["Ca", "4c", 0, 0, 0], ["Ca", "16l", 0.1735, 0.6735, 0.1471], ["Zn", "4a", 0, 0, 0.25], ["Zn", "8h", 0.3868, 0.8868, 0]], "relaxed_in": "r²SCAN", "starting_structure": "a calculated one from the Materials Project", "slab": {"atoms": 32, "thickness_A": 15.5, "surface_cell": {"a": 7.78, "b": 7.78, "gamma": 90.0}}}, "values": {"surface_energy_J_per_m2": 0.61, "work_function_eV": 3.18, "tensile_surface_stress_averaged_over_directions_N_per_m": -0.6, "outer_atoms_move_out_from_slab_middle_A": {"Zn": -0.86}}, "ground_state": {"method": "r²SCAN", "program": "dft", "energy_above_hull_meV_per_atom": 0, "magnetic_order": "ferromagnetic"}, "notes_on_the_results": {"notes": ["Another cut of this face gives 0.63 J/m², as the mean of its two sides.", "The remaining notes are on the crystal's structure and ground state.", "DFT often gives a metal weak moments that the real one lacks, so this one's may not be real."]}, "run_times": {"this_property": ["The learned potential PET-OMat, first guess at the structure, which DFT may not use (16 atoms): 8 s on 4 vCPUs (Intel Xeon).", "The learned potential PET-OMat, screening and relaxations of candidate slabs, 3 runs (at most 96 atoms): from 53 s (1 face) to 3.2 min (13 faces) on 16 vCPUs (Intel Xeon), summing to 5.1 min.", "r²SCAN relaxation in a fixed cell, 9 runs (spin-polarised, cell with vacuum): from 2.6 min (32 atoms, 25 k-points, 5 steps) to 25 min (64 atoms, 12 k-points, 4 steps) on 16 vCPUs (AMD EPYC), summing to 78 min.", "r²SCAN single point, 11 runs (spin-polarised): from 2.7 min (16 atoms, 432 k-points) to 20 min (64 atoms, 24 k-points, cell with vacuum) on 16 vCPUs (AMD EPYC), summing to 1.7 h.", "Together these used 49 vCPU-hours.", "These runs were for 7 cuts of its faces together."]}}